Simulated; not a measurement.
{"formula": "RaIr2O6", "space_group": "P-31m", "property": "refractive index and optical absorption", "method": {"name": "r²SCAN by independent particles, moved to HSE06's gap, without excitons, local fields, phonons or spin–orbit coupling", "program": "The DFT code (and the DFT code for the ground state's spin–orbit coupling)", "known_error": "In our test on PbTe, whose gap spin–orbit coupling nearly closes, this method falsely made it a solar cell of 28% efficiency."}, "notes": ["Spin–orbit coupling, which is left out, may change the gap and this spectrum.", "The onsets share the error of HSE06's gap. In our one test on a magnet of a 4d or 5d metal HSE06's gap was about 2 eV wider than the measured one, and in 44 magnetic insulators of 3d metals it missed by 0.7 eV on average.", "Coordinates of k are in the reciprocal axes of the conventional cell.", "The remaining notes are on the crystal's structure and ground state.", "Nearly all the compounds of Ra from which the hull is built are copies of like elements' compounds, so a missing competing phase is likelier than usual.", "With spin–orbit coupling a gap in r²SCAN is usually too narrow, so it needn't be nearer the real one than the gap without.", "r²SCAN can choose the wrong magnetic order, or give one to a crystal that really has none."], "caution": "Some of these results are doubtful; see the notes after them.", "structure": {"cell": {"a": 5.326, "c": 5.734}, "sites": [["Ra", "1a", 0, 0, 0], ["Ir", "2d", "1/3", "2/3", 0.5], ["O", "6k", 0.3975, 0, 0.3118]], "relaxed_in": "r²SCAN", "starting_structure": "a guess, made by putting other elements into another crystal's structure, with its cell estimated from like compounds, by learned potentials and a fit to DFT's volumes"}, "values": {"refractive_index_at_long_wavelengths": 3.04, "electronic_permittivity": 9.56, "refractive_index_at_589_nm": 4.37, "refractive_index_at_589_nm_by_polarisation": {"across c": 5.39, "along c": 2.33}, "birefringence_at_long_wavelengths": 1.218, "birefringence_at_589_nm": 3.06, "abbe_number": null, "onset_of_direct_absorption_at_1_per_μm_eV": 1.8, "onset_above_band_gap_eV": 0.36, "onset_of_direct_absorption_at_10_per_μm_eV": 1.87, "direct_absorption_at_589_nm_per_μm": 49, "efficiency_of_an_ideal_solar_cell_0.5_μm_thick_by_direct_absorption_percent": 23.3}, "ground_state": {"method": "r²SCAN", "program": "The DFT code, and the DFT code for spin–orbit coupling, in r²SCAN's locally collinear form", "energy_above_hull_meV_per_atom": 0, "magnetic_order": "antiferromagnetic"}, "notes_on_the_results": {"notes": ["Spin–orbit coupling takes much of r²SCAN's gap, so this spectrum, which lacks it, may be far from the real one.", "Every transition is moved up by 1.37 eV, which makes the least direct gap 1.56 eV, as in HSE06. The band gap in HSE06 is 1.44 eV, and without phonons nothing is absorbed between the two.", "The transition across r²SCAN's least direct gap, at a point near k = (0, 0, 0.39), is forbidden or nearly so: its Kane energy 2|p|²/m is under 0.01 eV. The first transition at that point whose mean Kane energy is 1 eV or more lies 0.41 eV higher.", "Up to 9 eV, the mean ε₂, smoothed by 0.1 eV, has peaks of 24 at 2.3 eV, 4.3 at 4.7 eV, 4.1 at 7.3 eV and 7.3 at 8.6 eV.", "Light of 589 nm lies above the direct gap, so the index there is the real part of a complex one, which we haven't tested and which can change fast with the wavelength. The mean index doesn't rise from 656 nm to 486, where it is 5.45 and 2.60, so it has no Abbe number.", "The mean indices, the absorption, its onsets and the efficiency are from n and k averaged over the three principal polarisations, whose permittivities are the eigenvalues of the complex tensor. The electronic permittivity is the mean of those eigenvalues in the static limit, and so needn't be the mean index squared. At 589 nm the three polarisations have indices of 2.33, 5.39 and 5.39, and coefficients 4πk/λ of 9.7, 68 and 68 per μm. Where the polarisations differ much, a real film or powder can be far from their mean, depending on its grains' size and orientation.", "Sunlight (AM1.5G) offers 31.3 mA/cm² above the band gap of 1.44 eV, of which a film 500 nm thick on a mirror, with no reflection at its front, absorbs 22.4 by direct transitions. With only the radiative loss of a perfect absorber with that gap, a film's efficiency would be 23.3%. That is as uncertain as the absorption near the edge.", "The shift exceeds the gap that it corrects, so the strength of the absorption near the edge is uncertain. Where that absorption is strong, the index is uncertain too, even at long wavelengths. In a magnet one shift for all transitions is crude, and those within an ion's own shell, which colour many such crystals, are missing. If p, d or f levels of Ir form a band edge, spin–orbit coupling mixes them, which can brighten a weak or forbidden transition, though not one that parity forbids.", "HSE06 can hold up moments and open a false gap in a compound of a 4d or 5d metal that is really a metal, as many ruthenates and molybdates are.", "The remaining notes are on the crystal's structure and ground state.", "Without a U, the gap in r²SCAN of a compound with moments on an open d shell can be several times too narrow.", "The moments vanish in a run with spin–orbit coupling, so the magnetic order that is given may exist only without it.", "The two runs' gaps are none with the coupling and 0.15 eV without it, where one under 0.05 eV counts as none. The run with the coupling was started afresh, and also from larger moments. The starts ended within 0.1 meV per atom of each other, and the first is given.", "With spin–orbit coupling, Ir's spin density can point many ways within each atom, and r²SCAN has no unique form for that. The run with it takes the locally collinear form, which follows the spin's direction at each point. The gap and Ir's spin can depend strongly on that choice, and on the code. The projected form, which is the DFT code's default and takes only the spin along one axis, tends to give narrower gaps, and the multicollinear form wider ones. None is known to be the most accurate."]}, "run_times": {"this_property": ["HSE06 single point with band energies (9 atoms, 4×4×4 k-mesh, bands at 4 k-points, spin-polarised): 1.8 min on 16 vCPUs (Intel Xeon).", "r²SCAN single point with independent-particle optics, 2 runs (9 atoms, 7×7×7 k-mesh, spin-polarised): 2.1 min (1 k-point for the optics, 27 empty bands) and 28 min (45 empty bands, k·p interpolation between the k-points) on 4 vCPUs (Intel Xeon).", "Together these used 2.5 vCPU-hours."]}}